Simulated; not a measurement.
{"formula": "C12H24CdN10O10", "space_group": "P-1", "property": "orbital make-up of the electronic states", "method": {"name": "r²SCAN+rVV10, with Löwdin's projections of the states", "program": "our DFT code", "known_error": "In our tests on 61 crystals, our DFT code and VASP agreed within 0.05 eV on a centre and 1 point on a share nine times in ten, but another choice of orbitals often changes a share by 10 to 60% of itself, and typically moves a centre by 0.1 eV, or by 0.3 for an early metal's d and 0.7 for a metal's p."}, "notes": ["Our DFT code projects the states on free atoms' orbitals, made orthogonal by Löwdin's method, and our own script averages over energy, so counts and shares are approximate.", "A shell's centre is the mean energy of the middle 80% of its filled states, over all its element's atoms, and its marks are the means around their 10% and 90% points. Its count includes its share of the bonds, so a formally empty shell has one too.", "In our tests against measurement (in arXiv:1505.05245 and arXiv:2007.11150), r²SCAN put the d states of Zn and Cd 1.6 to 3.2 eV too high.", "Energies are from the valence-band top, and states are counted down to −12 eV, or −17 for Cd 4d. A shell may have gaps between its marks, so its centre is a mean and needn't be a level. Weight in a distant band can pull a mark far out, and the centre too.", "The shares of the highest filled and the lowest empty state are means over any states that are degenerate with them. Those within 0.3 eV can differ, since a flatter band nearby can outweigh that state.", "The rest of the states lies in shells that aren't named, such as most elements' outer s, or in no orbital, as between the atoms. Most metals' empty p shells aren't projected on, so their neighbours' counts and shares take in part of that weight.", "The remaining notes are on the crystal's structure and ground state.", "In a crystal of molecules, the gap in r²SCAN+rVV10 was typically 35 to 45% narrower than by G₀W₀ in our tests."], "caution": "Some of these results are doubtful; see the notes after them.", "structure": {"cell": {"a": 7.64, "b": 7.522, "c": 9.725, "alpha": 77.33, "beta": 82.2, "gamma": 66.24}, "sites": [["Cd", "1a", 0, 0, 0], ["C", "2i", 0.1181, 0.5218, 0.7581], ["C", "2i", 0.2135, 0.524, 0.5084], ["C", "2i", 0.2864, 0.0026, 0.3708], ["C", "2i", 0.354, 0.4282, 0.4081], ["C", "2i", 0.416, 0.2611, 0.6906], ["C", "2i", 0.4881, 0.7416, 0.5502], ["O", "2i", 0.068, 0.6749, 0.4825], ["O", "2i", 0.0788, 0.092, 0.7652], ["O", "2i", 0.2216, 0.6896, 0.0101], ["O", "2i", 0.2316, 0.0992, 0.0465], ["O", "2i", 0.446, 0.1905, 0.8165], ["N", "2i", 0.2559, 0.4306, 0.6483], ["N", "2i", 0.3681, 0.4713, 0.2652], ["N", "2i", 0.3815, 0.7999, 0.6648], ["N", "2i", 0.4571, 0.8266, 0.4118], ["N", "2i", 0.4742, 0.6662, 0.7755], ["H", "2i", 0.006, 0.1889, 0.6874], ["H", "2i", -0.0082, 0.4867, 0.7648], ["H", "2i", 0.0764, 0.6809, 0.7302], ["H", "2i", 0.185, -0.0108, 0.7209], ["H", "2i", 0.1851, 0.4685, 0.8584], ["H", "2i", 0.1852, 0.9641, 0.3269], ["H", "2i", 0.2195, 0.0657, 0.464], ["H", "2i", 0.2719, 0.6224, 0.1041], ["H", "2i", 0.2905, 0.1466, 0.9583], ["H", "2i", 0.3302, 0.6718, 0.9396], ["H", "2i", 0.3383, 0.9941, 0.0973], ["H", "2i", 0.3262, 0.1091, 0.2922]], "relaxed_in": "r²SCAN+rVV10", "starting_structure": "a measured one from the Crystallography Open Database"}, "values": {"filled_shells": {"Cd 4d": {"electrons_per_atom": 10.0, "centre_eV": -6.05, "lower_mark_eV": -6.9, "upper_mark_eV": -3.8}, "C 2p": {"electrons_per_atom": 2.5, "centre_eV": -5.58, "lower_mark_eV": -9.8, "upper_mark_eV": -1.8}, "O 2p": {"electrons_per_atom": 4.9, "centre_eV": -3.74, "lower_mark_eV": -7.6, "upper_mark_eV": -1.2}, "N 2p": {"electrons_per_atom": 3.3, "centre_eV": -4.46, "lower_mark_eV": -10.0, "upper_mark_eV": -0.9}, "H 1s": {"electrons_per_atom": 0.5, "centre_eV": -5.82, "lower_mark_eV": -9.0, "upper_mark_eV": -3.1}}, "shares_within_0.3_eV_of_the_valence_band_top_percent": {"N 2p": 46, "C 2p": 30, "O 2p": 20, "H 1s": 3, "the rest": 1}, "shares_within_0.3_eV_of_the_conduction_band_bottom_percent": {"N 2p": 45, "C 2p": 35, "O 2p": 14, "H 1s": 2, "the rest": 4}, "shares_of_the_highest_filled_state_percent": {"N 2p": 48, "C 2p": 28, "O 2p": 21, "H 1s": 2, "the rest": 1}, "shares_of_the_lowest_empty_state_percent": {"N 2p": 45, "C 2p": 35, "O 2p": 15, "H 1s": 2, "the rest": 4}}, "ground_state": {"method": "r²SCAN+rVV10", "program": "our DFT code", "energy_above_hull_meV_per_atom": 164, "magnetic_order": "none"}, "notes_on_the_results": {"notes": ["What a shell has below the lowest energy that is counted, as in the 2s bands of N, O and F, is left out, so its count can be short. That limit may run through a band here, so the marks and centres of N 2p may depend on it.", "The remaining notes are on the crystal's structure and ground state.", "Its volume ends 5% smaller than in the measured structure from which it began. The calculation leaves out thermal and zero-point expansion."]}, "run_times": {"this_property": ["Our DFT code, r²SCAN+rVV10 single point with density of states (57 atoms, 48 k-points, 384-point k-mesh for the density of states): 1.9 min on 16 vCPUs (AMD EPYC)."]}}